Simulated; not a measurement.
{"step": "MoO2Cl2* → MoOCl2* + O*", "covered_by": "O*, 22 in the cell, or 16.3 a nm²", "face": "Mo₃Si(110)", "about": "Part of a network of reactions for the thermal atomic layer deposition of Mo3Si on itself. The slab was cut from the crystal at rev-vdW-DF2's lattice (a = 4.891 Å), and is 6.7 Å thick, with its lowest 44% of atoms held and Si outermost. In rev-vdW-DF2 it had the lowest surface energy of 15 endings of 5 low-index faces that aren't polar, each in its smallest cell, at chemical potentials midway between those of the film's equilibria with its two neighbouring solids. In rev-vdW-DF2's tests of this slab with Cl, CO and an adatom, a finer k-mesh than the energies' moved an energy of adsorption by up to 0.008 eV (0.5%), a wider cell (where the site was the same) by 0.005 eV (0.3%), and more held layers by 0.05 eV (3.1%), where the percentages are of those energies' mean size.", "method": "Plane-wave PAW DFT in our DFT code. rev-vdW-DF2 made the structures and vibrations, from starts that learned potentials proposed, and r²SCAN+rVV10, optB88-vdW and RPBE are single points on those structures. optB88-vdW is close kin to rev-vdW-DF2, so their agreement shows little. RPBE has no dispersion, so it binds large fragments too weakly, to the slab and to each other. A star marks what is adsorbed. Energies are electronic, with no zero-point energy unless they say so. PET-MAD ran with D3 dispersion. The slab is Mo48Si24, with its lowest 32 atoms held, in a cell of 1.35 nm² by 25 Å, with a dipole correction. Its k-mesh is 2×2 shifted for structures and 3×3 shifted for energies, which are extrapolated from a Gaussian smearing of 0.2 eV. Each energy had a search for lower electronic states. rev-vdW-DF2's also tested for a magnet, and the other methods have spin only where it found one. In a bond or a structure the slab's atoms are marked (s) and the layer's (l), and z is from the slab's highest atom under the layer alone. Atoms count as bonded within 1.22 times the sum of their covalent radii plus 0.1 Å, and hollows of different stacking aren't told apart. Wavenumbers are with the slab held still, so by the reduced mass the stretch of a bond to one of its atoms is too low, by up to about half where that atom is much the lighter. The layer is held still too, so the stretch of a heavy atom's bond to one of its light atoms can be several times too low. The layer's copies are spectators, and whatever the equation names is added to them. Every structure has that same count, which stay whole on the slab but are arranged anew, and its energy is taken against the layer alone, as its own search arranged it, which needn't be the lowest way. What is added can squeeze the spectators into the rest of a small cell, which can cost more than on a wide face at this coverage. Only a metal atom that is added, bare or in a complex, may bond to spectators, and not if one of its ligands is their like. Any other bond to one counts as another species, and so as another step. Whether such a layer would form, or last at a process's temperature, isn't tested here. Each reactant and product is at its lowest found, in a cell of its own with the whole layer. But MoO2Cl2* was sought by landing the free molecule, so a lower form may lie behind a barrier. A path may pass through such a form, and the values still count from the given one.", "the_layer_alone_in_rev-vdW-DF2": {"copies_by_their_bonds": {"O to 2 Mo and 1 Si": 15, "O to 1 Mo and 1 Si": 4, "O to 2 Si": 2, "O to 3 Mo and 1 Si": 1}, "copies_under_a_slab_atom": 1, "it_rebuilds_the_face": "It moves atoms of the slab by up to about 1.4 Å."}, "search": "The learned potential PET-MAD began 36 scans and 80 guesses with the bonds half made, tried tops in 64 further arrangements of the spectators, and refined the lowest. DFT tried 1 of its lowest paths, and a lower one may exist. Moves between sites, of the spectators too, are taken to be faster than the step.", "known_errors": ["Against 15 barriers of small molecules on Ru, Rh, Ir and NiAl, derived from measurements (three are those of functionals that match molecular beams, one of them RPBE), the mean absolute error was 0.41 eV (46% of the mean size) in rev-vdW-DF2, 0.50 (55%) in r²SCAN+rVV10, 0.35 (39%) in optB88-vdW and 0.16 (18%) in RPBE. On average rev-vdW-DF2 put the 7 from the gas 0.56 eV (77%) too low, the 5 splittings on the surface 0.29 eV (31%) too low and the 3 recombinations 0.28 eV (22%) too high. In rev-vdW-DF2, 29 differences between them of over 0.2 eV (0.87 on average) were 58% off, and 86% had the right sign. So rev-vdW-DF2 missed our pass mark (0.2 eV and 25%, with differences under 50% off and 85% right in sign). RPBE met it. Trends between faces are barely tested. No measured case had a halogen, a precursor or a large ligand, or was on Mo or a silicide.", "In all 26 whole reactions that were checked against tabulated enthalpies (of metal halides, carbonyls and RuO₄), all four methods put the way from the gaseous precursor to the film too far uphill, by a mean 1.6 to 1.9 eV a molecule (47% to 57% of the mean size). Their spread doesn't show this error, and how it's shared among the steps is unknown.", "That check is of clean faces. Among spectators only two values were checked, water's binding among O on Ru and CO's barrier to burning among O on Rh (with 0.44 of a layer, against the measured 0.5), and the mean absolute error was 0.18 eV (20% of the mean size) in rev-vdW-DF2, 0.33 (37%) in r²SCAN+rVV10, 0.18 (21%) in optB88-vdW and 0.27 (30%) in RPBE. These are too few for a pass.", "A lower arrangement may exist. A fragment that is no step's reactant has seldom had such a start.", "Of 161 random states and tops on covered faces, a search twice as long from another seed found one lower by over 0.1 eV for 29 (18%), by 1.12 eV at most, and only a higher one for 25. It found one for 1 of the 2 that had none.", "In 14 random cases with no spin in the narrower cells, VASP's r²SCAN+rVV10 gave the saddles' heights over their two ends within 0.008 eV of this program's on average (1.0% of their mean size), and 0.04 eV at worst."], "outcome": "On the lowest proposed path DFT couldn't converge this step's saddle, so the barrier is only an estimate, which may be too high or too low. The top is no stationary point: DFT relaxed it with its reacting coordinates held where PET-MAD's path was highest, and with springs on any other bond within the adsorbate that was about to part. Its distances from the slab were held too, as a first relaxation slid away from that point or was otherwise unsound. ", "top_above_the_reactants_eV": {"clean": {"rev-vdW-DF2": 0.72, "r²SCAN+rVV10": 0.72, "optB88-vdW": 0.7, "RPBE": 0.55}}, "top_above_the_free_molecule_eV": {"clean": {"rev-vdW-DF2": -2.25, "r²SCAN+rVV10": -2.47, "optB88-vdW": -2.26, "RPBE": -0.42}}, "in_rev-vdW-DF2": {"apart": {"MoO2Cl2*": "O to 1 Si (×2)"}, "at_the_top": {"bonds_to_the_slab_Å": {"O4–Si(s)": [1.66], "O5–Si(s)": [1.55]}, "own_bonds_Å": {"Mo1–Cl2": 2.23, "Mo1–Cl3": 2.23, "Mo1–O4": 1.83}, "bader_charge_e": -1.89, "bader_charges_e": {"Mo1": 1.66, "Cl2": -0.43, "Cl3": -0.44, "O4": -1.26, "O5": -1.42}, "work_function_eV": {"the_layer_alone": 6.11, "with_it": 5.73}, "moment_of_the_cell_μB": 2.61, "wavenumbers_cm-1": "21i 27 28 55 62 74 134 161 221 255 376 436 439 823 902", "to_the_nearest_spectators_Å": ["O5–O(l) 2.55", "O4–O(l) 2.63", "O5–O(l) 2.65"]}}, "notes": ["MoO2Cl2* is bound differently on the clean face (Mo to 3 Mo and 3 Si; Cl to 1 Mo (×2); O to 1 Mo and 1 Si (×2)), so the two faces' values are of unlike states.", "The two faces' tops are bound in unlike ways, so their difference includes a change of path."], "doubts": ["The barrier to getting through the layer from the gas has no estimate here, and may be what limits this step.", "Some of these results are doubtful; see the notes after them."], "notes_on_the_results": {"doubts": ["MoO2Cl2*, with the layer, moves an atom of the slab by about 1.41 Å, so it doesn't simply lie on the face as that was cut.", "In rev-vdW-DF2 1 of 7 starts of MoO2Cl2* didn't stay as they were. The lowest of those bonded to a spectator, or changed or pushed off one, 1.57 eV above the given state.", "On PET-MAD 18 of 112 starts of MoO2Cl2* broke up, so it may split where it reaches the slab, as most of those starts put it in a ready hole in the layer. Its state is only the lowest that stayed whole.", "On PET-MAD 12 of 112 starts of MoO2Cl2* on the clean face broke up, so it may split as it lands. Its state is only the lowest that stayed whole.", "The top, with the layer, moves an atom of the slab by about 1.48 Å, so it doesn't simply lie on the face as that was cut."]}, "run_times": ["a search for a fragment's layers with the learned potential PET-MAD (104 atoms): 3,660 s on 16 vCPUs (AMD EPYC).", "anneals by molecular dynamics, and relaxations with a learned potential, and not DFT (94 atoms): 89 s on one shared H100.", "relaxations with a learned potential, and not DFT (94 atoms): 2 s on one shared H100.", "rev-vdW-DF2 relaxation of a slab in our DFT code, 5 runs (94 atoms): 78 to 467 s each on 16 vCPUs (AMD EPYC, Intel Xeon).", "rev-vdW-DF2 single point on a slab in our DFT code, with a search for lower electronic states, 6 runs (94 to 99 atoms): 28 to 1,114 s each on 16 vCPUs (AMD EPYC, Intel Xeon).", "a search for a fragment's poses with the learned potential PET-MAD (77 atoms): 791 s on 16 vCPUs (AMD EPYC).", "a search for a step's saddles with the learned potential PET-MAD, 2 runs (77 to 99 atoms): 1,021 to 2,786 s each on 16 vCPUs (AMD EPYC).", "a search for a fragment's poses among spectators with the learned potential PET-MAD (99 atoms): 2,045 s on 16 vCPUs (Intel Xeon).", "rev-vdW-DF2 search for a saddle and its ends in our DFT code, with the learned potential PET-MAD choosing the steps (99 atoms): 8,764 s on 16 vCPUs (Intel Xeon).", "r²SCAN+rVV10 single point on a slab in our DFT code, with a search for lower electronic states, 3 runs (94 to 99 atoms): 135 to 387 s each on 16 vCPUs (AMD EPYC).", "optB88-vdW single point on a slab in our DFT code, with a search for lower electronic states, 3 runs (94 to 99 atoms): 85 to 723 s each on 16 vCPUs (AMD EPYC, Intel Xeon).", "RPBE single point on a slab in our DFT code, with a search for lower electronic states, 3 runs (94 to 99 atoms): 82 to 248 s each on 16 vCPUs (Intel Xeon).", "rev-vdW-DF2 relaxation of a held top in our DFT code, with the learned potential PET-MAD choosing the steps (99 atoms): 159 s on 16 vCPUs (Intel Xeon).", "rev-vdW-DF2 force constants of an adsorbate by finite differences in our DFT code (99 atoms): 1,672 s on 16 vCPUs (Intel Xeon)."]}